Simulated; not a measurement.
{"series": "Au adatoms on Pt(111), under strain", "what_changes": "the biaxial strain", "about": "These values are gathered from the members' own records, and the series may have further members that aren't given here. A pair of members is compared in the methods that have both. The methods disagree on it if two put it in opposite orders, each by more than any stated margin, and it's otherwise too close to tell if one is within that margin. Signs are counted likewise. A percentage is null where the mean size is within the margin. Agreement between methods doesn't show that they're right.", "quantities": [{"quantity": "barrier for hopping, in the easiest direction, in eV", "methods_and_checks": [{"for": ["3% of biaxial compression", "1.5% of biaxial compression", "1.5% of biaxial tension", "3% of biaxial tension"], "about": "Plane-wave PAW in the DFT code. Sites and paths were searched on a learned potential that was corrected to each member's first method, and were converged in every semilocal one, while any hybrid's values are single points. A barrier for hopping is the highest saddle on the lowest route that was found from the adatom's lowest site to a copy of it, less that site's energy. On flat faces, mostly of metals, r²SCAN+rVV10's barriers have a median error of 26% against 87 measurements, which misses our mark of 20%. No strained, capped, alloyed or partly covered metal was among them."}, {"for": ["no strain"], "about": "Plane-wave PAW in the DFT code. Sites and paths were searched on a learned potential that was corrected to each member's first method, and were converged in every semilocal one, while any hybrid's values are single points. A barrier for hopping is the highest saddle on the lowest route that was found from the adatom's lowest site to a copy of it, less that site's energy. On flat faces, mostly of metals, r²SCAN+rVV10's barriers have a median error of 26% against 87 measurements, which misses our mark of 20%."}], "members": [{"member": "3% of biaxial compression", "note": "Its own record lists a doubt.", "PBEsol": 0.153, "RPBE": 0.124}, {"member": "1.5% of biaxial compression", "note": "Its own record lists a doubt.", "r²SCAN+rVV10": 0.184, "PBEsol": 0.181, "RPBE": 0.147}, {"member": "no strain", "note": "Its own record lists a doubt.", "r²SCAN+rVV10": 0.215, "PBEsol": 0.208, "RPBE": 0.171}, {"member": "1.5% of biaxial tension", "note": "Its own record lists a doubt.", "PBEsol": 0.236, "r²SCAN+rVV10": 0.232, "RPBE": 0.195}, {"member": "3% of biaxial tension", "note": "Its own record lists a doubt.", "PBEsol": 0.265, "r²SCAN+rVV10": 0.27, "RPBE": 0.221}], "agreement": {"margin": 0.02, "all methods": {"on_each_member's_sign": {"agree": 5, "disagree": 0}, "on_each_pair's_order": {"agree": 9, "disagree": 0, "too_close_to_tell": 1}}, "RPBE against PBEsol": {"on_each_member's_sign": {"agree": 5, "disagree": 0}, "on_each_pair's_order": {"agree": 10, "disagree": 0}, "mean_difference": -0.037, "mean_absolute_difference_as_percent_of_the_mean_size": 17.7, "mean_absolute_difference_in_changes_between_members_as_percent_of_their_mean_size": 13.3}, "r²SCAN+rVV10 against PBEsol": {"on_each_member's_sign": {"agree": 4, "disagree": 0}, "on_each_pair's_order": {"agree": 5, "disagree": 0, "too_close_to_tell": 1}, "mean_difference": 0.00275, "mean_absolute_difference_as_percent_of_the_mean_size": 2.1, "mean_absolute_difference_in_changes_between_members_as_percent_of_their_mean_size": 12.5}}}, {"quantity": "adsorption energy, in eV", "methods_and_checks": ["Plane-wave PAW in the DFT code. Sites and paths were searched on a learned potential that was corrected to each member's first method, and were converged in every semilocal one, while any hybrid's values are single points. An adsorption energy is from the clean slab and the free atom, and is negative where the atom binds. Against 26 measured adsorption energies of metal atoms, nearly all on metals, r²SCAN+rVV10's median error is 26% (0.53 eV; always guessing the measured median gives 15%), and it binds too strongly in 21. That misses our mark of 10%."], "members": [{"member": "3% of biaxial compression", "note": "Its own record lists a doubt.", "PBEsol": -3.032, "RPBE": -2.132}, {"member": "1.5% of biaxial compression", "note": "Its own record lists a doubt.", "r²SCAN+rVV10": -3.248, "PBEsol": -3.117, "RPBE": -2.214}, {"member": "no strain", "note": "Its own record lists a doubt.", "r²SCAN+rVV10": -3.359, "PBEsol": -3.222, "RPBE": -2.314}, {"member": "1.5% of biaxial tension", "note": "Its own record lists a doubt.", "PBEsol": -3.344, "r²SCAN+rVV10": -3.451, "RPBE": -2.425}, {"member": "3% of biaxial tension", "note": "Its own record lists a doubt.", "PBEsol": -3.479, "r²SCAN+rVV10": -3.582, "RPBE": -2.538}], "agreement": {"margin": 0.02, "all methods": {"on_each_member's_sign": {"agree": 5, "disagree": 0}, "on_each_pair's_order": {"agree": 10, "disagree": 0}}, "RPBE against PBEsol": {"on_each_member's_sign": {"agree": 5, "disagree": 0}, "on_each_pair's_order": {"agree": 10, "disagree": 0}, "mean_difference": 0.914, "mean_absolute_difference_as_percent_of_the_mean_size": 28.2, "mean_absolute_difference_in_changes_between_members_as_percent_of_their_mean_size": 8.7}, "r²SCAN+rVV10 against PBEsol": {"on_each_member's_sign": {"agree": 4, "disagree": 0}, "on_each_pair's_order": {"agree": 6, "disagree": 0}, "mean_difference": -0.12, "mean_absolute_difference_as_percent_of_the_mean_size": 3.6, "mean_absolute_difference_in_changes_between_members_as_percent_of_their_mean_size": 10.4}}}]}